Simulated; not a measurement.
{"formula": "Sc9Mg5Ni4", "space_group": "P4/mmm", "property": "optical response and colour of a metal", "method": {"name": "r²SCAN", "program": "dft", "known_error": "In our tests on 21 metals, its reflectance near 633 nm missed the measured one by 4 percentage points in the median, but by 19 to 28 in copper, TiN and AuAl₂, and in an earlier test by 38 in VN."}, "notes": ["The spectrum is that of independent particles, without local fields or spin–orbit coupling. The free electrons' damping isn't calculated, but taken as 0.1 eV. The transitions between bands are smeared by 0.1 eV, and their lifetimes, which would smooth peaks and dips, are left out.", "A reflectance is a flat surface's at normal incidence, and the colour is that of its mirror reflection in daylight. They and ε are means over polarisations. The film is free-standing and has that mean ε, and the sunlight is AM1.5G. The sphere is far smaller than the wavelength, and a value for a range is a mean over photon energy. The dip is the lowest clear local minimum from 390 to 750 nm, and its place is only rough.", "The lowest plasmon is taken as the first energy at which ε₁ rises through zero with an ε₂ under 2, or under 5 if that zero is sharp. The strongest peak of energy loss can lie far higher. Over 8 eV ε₁ often grazes zero, so the plasmon can be many eV wide, and another zero could have counted. Its energy hasn't been tested against measurement."], "values": {"unscreened_plasma_energy_of_free_electrons_eV": 2.41, "least_unscreened_plasma_energy_over_polarisations_eV": 1.95, "polarisation_of_plasmon_and_onset": "along c", "lowest_plasmon_eV": 12.63, "interband_onset_eV": null, "reflectance_percent": {"450 nm": 53, "550 nm": 51, "633 nm": 49, "650 nm": 50}, "permittivity_at_633_nm": {"ε1": -0.79, "ε2": 14}, "dip_in_reflectance": {"wavelength_nm": 620, "reflectance_percent": 49}, "interband_ε2": {"0.5 eV": 114, "0.75 eV": 47, "1 eV": 35, "1.25 eV": 26, "1.5 eV": 18, "2 eV": 14, "3 eV": 10, "5 eV": 6.5}, "plasmonic_quality_−ε1/ε2_at_633_nm": 0.06, "colour_CIELAB": {"L*": 76, "a*": -1, "b*": -2, "C*": 2}, "sunlight_absorbed_by_an_opaque_piece_percent": 41, "daylight_through_a_10_nm_film_percent": 29, "width_of_hyperbolic_range_eV": 0.0, "absorption_of_a_small_sphere_in_water_um2_per_um3": {"400 to 700 nm": 20, "700 to 1350 nm": 6.7}, "mean_interband_ε2_from_800_to_2500_nm": 41}, "structure": {"cell": {"a": 10.369, "c": 3.372}, "sites": [["Sc", "1a", 0, 0, 0], ["Sc", "4k", 0.3202, 0.3202, 0.5], ["Sc", "4m", 0.2678, 0, 0.5], ["Mg", "1c", 0.5, 0.5, 0], ["Mg", "4n", 0.1442, 0.5, 0], ["Ni", "4j", 0.19, 0.19, 0]], "relaxed_in": "r²SCAN", "starting_structure": "a guess, made by putting other elements into another crystal's structure, and relaxing or resizing it with learned potentials"}, "ground_state": {"method": "r²SCAN", "program": "dft", "energy_above_hull_meV_per_atom": 0, "magnetic_order": "none"}, "notes_on_the_results": {"notes": ["The free electrons' plasma energy is 2.41 eV (1.9 across c and 3.1 along c). The plasmon is given for light polarised along c, where the crystal conducts best. That polarisation's ε₁ first rises through zero at 2.28 eV, but with an ε₂ of 14 that is too damped to count as a plasmon. The lowest zero that is sharp, or has little loss, is the plasmon at 12.63 eV.", "Up to 8 eV, the mean ε₂ of the transitions between bands has a local peak of 7.9 at 5.4 eV. For light polarised along c, the ε₂ of the transitions between bands is already over 1 at 0.3 eV, the lowest energy that is looked at, so no onset is given. A clear window, in which it stays under 1 just above the plasmon, is looked for only where the plasmon lies under 5 eV.", "At 633 nm, depending on the polarisation, it reflects 48% across c and 50% along c, a contrast of 2 points.", "Between 0.5 and 5 eV, a small sphere of it in water absorbs with its most prominent peak at 4.55 eV, where its cross-section for each volume is 75 μm² per μm³ and ε is −2.2 + 6.0i for the polarisation that absorbs most. The sphere's plasmon needs ε₁ near −3.5 and a small ε₂.", "From 1.98 eV to 2.14 eV, ε₁ is negative for one polarisation and positive for another, and that is the widest of several such stretches. But to count as hyperbolic it has to be larger in size than ε₂ in both, and no such range is 0.05 eV wide. Within that stretch it comes nearest at 2.08 eV, where ε is 0.44 + 15i across c and −1.4 + 13i along c."]}, "run_times": {"this_property": ["r²SCAN single point with independent-particle optics (18 atoms, 162 k-points, 283 bands, k·p interpolation between the k-points): 3.4 min on 4 vCPUs (AMD EPYC)."]}}